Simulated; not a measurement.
{"formula": "Sr2Cu3O4I2", "space_group": "I4/mmm", "property": "magnetic ordering temperature, exchange couplings and magnons", "method": {"name": "r²SCAN linear response, with a classical Monte Carlo", "program": "The DFT code and UppASD 6.0.2"}, "notes": ["These values belong to the calculated collinear order, which may well not be the real one, and another order would have others.", "The spins are turned slightly, with all the electrons free to relax, and the energy is mapped on E = −Σ J e·e over pairs of unit vectors, so a positive J favours parallel spins.", "The response leaves out the U with which the crystal was relaxed.", "The model leaves out anisotropy, which can hold a collinear order against a small gain.", "The Curie–Weiss temperature is much rougher than an ordering temperature, and can have the wrong sign where couplings compete.", "A coupling's neighbours are the number of such pairs that an atom of its first site has, on average.", "An element's sites are numbered as they come in the structure.", "The values leave out spin–orbit coupling.", "The remaining notes are on the crystal's structure and ground state.", "In our tests on ten oxides and oxychlorides of divalent Cu, the gap in r²SCAN with a U missed measured ones by 0.4 eV on average, and was from 1.0 too narrow to 0.4 too wide.", "r²SCAN+U can choose the wrong magnetic order, or give one to a crystal that really has none."], "caution": "Some of these results are doubtful; see the notes after them.", "structure": {"cell": {"a": 5.542, "c": 14.409}, "sites": [["Sr", "4e", 0, 0, 0.3812], ["Cu", "2a", 0, 0, 0], ["Cu", "4c", 0, 0.5, 0], ["O", "8h", 0.25, 0.25, 0], ["I", "4d", 0, 0.5, 0.25]], "relaxed_in": "r²SCAN+U (U = 3 eV on Cu)", "starting_structure": "a guess, made by putting other elements into a known structure and scaling its cell"}, "values": {"curie_temperature_K": null, "mean_field_temperature_K": null, "curie_weiss_temperature_K": -148, "model_keeps_the_order": false, "magnon_bandwidth_meV": null, "mean_spins_with_what_they_induce_μB": {"Cu1": 1.02, "Cu2": 0.66}, "chief_couplings": [{"pair": "Cu1–Cu2", "distance_Å": 2.77, "neighbours": 4, "spins": "half opposed", "J_meV": 5.0}, {"pair": "Cu2–Cu2", "distance_Å": 3.92, "neighbours": 4, "spins": "opposed", "J_meV": -22.9}, {"pair": "Cu2–Cu2", "distance_Å": 5.54, "neighbours": 4, "spins": "parallel", "J_meV": 6.5}, {"pair": "Cu2–Cu2", "distance_Å": 7.84, "neighbours": 4, "spins": "parallel", "J_meV": -3.2}, {"pair": "Cu2–Cu2", "distance_Å": 8.2, "neighbours": 8, "spins": "parallel", "J_meV": 0.02}, {"pair": "Cu2–Cu2", "distance_Å": 8.76, "neighbours": 8, "spins": "opposed", "J_meV": -1.4}, {"pair": "Cu1–Cu1", "distance_Å": 5.54, "neighbours": 4, "spins": "parallel", "J_meV": -5.3}]}, "ground_state": {"method": "r²SCAN+U", "program": "dft", "energy_above_hull_meV_per_atom": 12, "magnetic_order": "ferrimagnetic", "kind_of_order_is_decided_in_this_method": false}, "notes_on_the_results": {"notes": ["In this calculation it is an insulator, with a gap of 0.25 eV. That is judged on a k-mesh, between whose points so narrow a gap may close.", "All of one atom's couplings add up to: Cu1 −20.9, Cu2 +116 meV. In such a sum each counts as positive where it favours this order. The model fades them out between 7 and 14 Å, and each sum is of the faded ones, though the chief couplings are given whole. In the model, parallel spins lie 62 meV per spin above this order, with the structure held.", "Cooled in UppASD, the model ends in a spiral or canted state, 7.0 meV per spin below this order. That gain is 16.5% of the cooled state's energy. In that state the Cu1–Cu2 pairs at 2.77 Å that are opposed in this order have a mean cosine of 0.00, and the Cu1–Cu1 pairs at 5.54 Å that are parallel in this order have a mean cosine of −1.00.", "In a classical Monte Carlo (UppASD) the cooled state orders at 234 K, against 450 K in mean field. Since that state isn't the collinear order that was calculated, neither of its temperatures is given as a value. Couplings from small turns may not hold so far from the calculated order, so they suggest only that turning some spins would lower it. In one direction its order has next to no stiffness, since its layers or chains are hardly coupled or since couplings cancel, and a lone layer or chain of such spins never quite orders. So the Monte Carlo's figure is only an estimate: the temperature at which the order spreads across the finite sample that was simulated, or across one of its layers. Whether and where the real crystal orders would depend on its anisotropy and on quantum fluctuations, which are left out. In a ferrimagnet the Curie–Weiss temperature describes only the susceptibility far above the transition, and says little about the transition itself.", "The response is on a k-mesh of 147 points, with a smearing of 0.05 eV.", "With the same couplings, quantum spins that all had one S would have mean-field and Curie–Weiss temperatures (S + 1)/S times as large as these classical ones. But the model's moments differ in size, and if the real spins do too, no such factor holds.", "On Cu, r²SCAN's magnons are probably too high, as Sr₂CuO₂Cl₂'s are by nearly half.", "The remaining notes are on the crystal's structure and ground state.", "The magnetic order is undecided, since most of the net moment is that of Cu spins, alone or in chains or layers, on which the other spins' couplings largely cancel, and no order was obtained that differs only in that these alternate."]}, "run_times": {"this_property": ["r²SCAN single point (11 atoms, 75 k-points, spin-polarised, light settings): 32 s on 4 vCPUs (Intel Xeon).", "r²SCAN single point with exchange couplings (11 atoms, 147 k-points, spin-polarised): 2.9 min on 16 vCPUs (Intel Xeon).", "UppASD, classical Heisenberg Monte Carlo temperature scan with the model's ground state (3 spins and 228 couplings per cell, supercells of some thousands of spins): 6.0 min on 2 vCPUs (AMD EPYC).", "Together these used 61 vCPU-minutes."]}}